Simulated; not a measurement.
{"formula": "NaTbIn2Cl6", "space_group": "P2_1/c", "property": "electric field gradients and quadrupole couplings", "method": {"name": "r²SCAN+rVV10", "program": "our DFT code", "known_error": "In our tests on 74 crystals, 83 quadrupole couplings of various elements lay typically 10% from the measured ones, and within 25% four times in five, though small ones can be far off."}, "notes": ["The gradients are for atoms at rest. Vzz is the tensor's principal value of largest size. A coupling is the size of eQVzz/h, for the isotope's tabulated quadrupole moment Q (Stone, IAEA, INDC(NDS)-0833, 2021). A site's number counts its element's sites in the structure's order.", "Spin–orbit coupling is left out, which can move the gradients at and beside In. In our tests it moved some heavy elements' by next to nothing, and Bi's in Bi₂Se₃ by over half.", "Any hyperfine field from the 4f moments of Tb is left out.", "The remaining notes are on the crystal's structure and ground state.", "Tb is calculated as trivalent, with its 4f electrons held in the core, so their moment and levels are left out. Its PAW file is pslibrary's, regenerated with an added f projector that was set by agreement with VASP.", "The gap in r²SCAN+rVV10 is usually too narrow, but the 4f levels that are left out, above all Pr's and Tb's, can really lie inside a wide gap, and make the real one narrower still."], "caution": "Some of these results are doubtful; see the notes after them.", "structure": {"cell": {"a": 7.116, "b": 7.542, "c": 12.509, "beta": 123.69}, "sites": [["Na", "2a", 0, 0, 0], ["Tb", "2d", 0.5, 0, 0.5], ["In", "4e", 0.2281, 0.0697, 0.7462], ["Cl", "4e", 0.1515, 0.1856, 0.4605], ["Cl", "4e", 0.2738, 0.7022, 0.4572], ["Cl", "4e", 0.3463, 0.0182, 0.2534]], "relaxed_in": "r²SCAN+rVV10", "starting_structure": "a calculated one from the Alexandria database"}, "values": {"sites": {"Na": {"Vzz_1e21_V_per_m2": 0.137, "asymmetry": 0.83, "isotope": "23Na", "quadrupole_coupling_size_MHz": 0.345, "highest_NQR_line_MHz": 0.191}, "Tb": {"Vzz_1e21_V_per_m2": null}, "In": {"Vzz_1e21_V_per_m2": -1.34, "asymmetry": 0.12, "isotope": "115In", "quadrupole_coupling_size_MHz": 24.9, "highest_NQR_line_MHz": 4.15}, "Cl1": {"Vzz_1e21_V_per_m2": 2.08, "asymmetry": 0.42, "Vzz_axis": "towards a neighbouring Tb", "isotope": "35Cl", "quadrupole_coupling_size_MHz": 4.1, "highest_NQR_line_MHz": 2.11}, "Cl2": {"Vzz_1e21_V_per_m2": 2.87, "asymmetry": 0.35, "Vzz_axis": "towards a neighbouring Tb", "isotope": "35Cl", "quadrupole_coupling_size_MHz": 5.66, "highest_NQR_line_MHz": 2.89}, "Cl3": {"Vzz_1e21_V_per_m2": -2.47, "asymmetry": 0.6, "Vzz_axis": "at 87° to its shortest bond (to Tb)", "isotope": "35Cl", "quadrupole_coupling_size_MHz": 4.87, "highest_NQR_line_MHz": 2.58}}}, "ground_state": {"method": "r²SCAN+rVV10", "program": "our DFT code", "energy_above_hull_meV_per_atom": 21, "magnetic_order_without_4f_moments": "none"}, "notes_on_the_results": {"notes": ["In 10²¹ V/m², Vzz comes out as +1.38 (asymmetry 0.89) at Tb. That isn't given as a value, since the 4f electrons are frozen as a round shell, which leaves out their own gradient.", "By Löwdin's projections, Cl1's p orbital along the axis of Vzz holds 1.81 electrons, and the two across it 1.84 each on average; Cl2's p orbital along the axis of Vzz holds 1.80 electrons, and the two across it 1.85 each on average; Cl3's p orbital along the axis of Vzz holds 1.87 electrons, and the two across it 1.81 each on average. These counts move charge from anions to cations, so they compare only between sites with like neighbours, and to about 0.03 electron. In our tests an imbalance of under 0.2 electron followed the gradient poorly.", "Where the asymmetry is near 1, Vzz's sign and axis say little."]}, "run_times": {"this_property": ["Our DFT code, r²SCAN+rVV10 single point with electric field gradients (20 atoms, 72 k-points): 17 s on 16 vCPUs (Intel Xeon).", "Our DFT code, r²SCAN+rVV10 single point (20 atoms, 72 k-points): 36 s on 16 vCPUs (Intel Xeon).", "Together these used 14 vCPU-minutes."]}}